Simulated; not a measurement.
{"formula": "Sr2Pt4Sn3Sb", "space_group": "P-4m2", "property": "plasma frequency and Fermi velocity", "method": {"name": "r²SCAN", "program": "The DFT code and BoltzTraP2 26.3.1", "known_error": "In our tests on 28 metals, its plasma frequencies missed the measured ones by 13% in the median and were mostly too high, most of all in the magnets Fe and FeSn, at 1.7 and 2.6 times the measured."}, "notes": ["BoltzTraP2 interpolated the bands from 228 irreducible k-points. The sums over the Fermi surface are at 300 K, without spin–orbit coupling. The plasma frequency is Drude's, unscreened. All electrons are taken to have one mean free path λ, which isn't calculated. Correlations that make electrons heavier are left out."], "structure": {"cell": {"a": 4.719, "c": 10.474}, "sites": [["Sr", "2g", 0, 0.5, 0.2448], ["Pt", "1a", 0, 0, 0], ["Pt", "1b", 0.5, 0.5, 0], ["Pt", "2g", 0, 0.5, 0.6245], ["Sn", "1c", 0.5, 0.5, 0.5], ["Sn", "2g", 0, 0.5, 0.8786], ["Sb", "1d", 0, 0, 0.5]], "relaxed_in": "r²SCAN", "starting_structure": "a calculated one from the Alexandria database"}, "values": {"plasma_frequency_eV": 4.42, "rms_fermi_velocity_1e5_m_per_s": 6.27, "resistivity_times_mean_free_path_1e-16_ohm_m2": 16.6, "lowest_plasma_frequency_eV": 2.16, "highest_plasma_frequency_eV": 5.2, "resistivity_times_mean_free_path_along_best_axis_1e-16_ohm_m2": 11.9, "resistivity_times_mean_free_path_along_worst_axis_1e-16_ohm_m2": 81.5}, "ground_state": {"method": "r²SCAN", "program": "dft", "energy_above_hull_meV_per_atom": 37, "magnetic_order": "none"}, "notes_on_the_results": {"notes": ["The plasma frequency is 5.20 eV in the ab plane and 2.16 along c, with a root mean square of 4.42. On their own k-mesh, these sums have 0.44 states per eV and atom at the Fermi level.", "The resistivity times λ is 11.9 × 10⁻¹⁶ Ω m² in the ab plane and 81.5 along c, with a harmonic mean of 16.6."]}, "run_times": {"this_property": ["r²SCAN single point with band energies (10 atoms, 196 k-points, bands at 40 k-points): 31 s on 4 vCPUs (AMD EPYC).", "r²SCAN single point with band energies, 4 runs (10 atoms, 196 k-points): from 10 s (bands at 228 k-points) to 36 s (bands at 320 k-points) on 16 vCPUs (AMD EPYC), summing to 96 s.", "BoltzTraP2, band interpolation and Boltzmann transport, 3 runs (10 atoms, 7 bands): from 5 s (40 irreducible k-points) to 10 s (228 irreducible k-points) on 4 vCPUs (AMD EPYC), summing to 22 s.", "Together these used 29 vCPU-minutes."]}}